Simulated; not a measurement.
{"formula": "Nb3V8Ru", "space_group": "R3m", "property": "Bader charges", "method": {"name": "r²SCAN, with Bader's analysis of the density", "program": "our DFT code", "known_error": "In our tests on over 100 crystals, our DFT code's and VASP's mean charges of an element differed by 0.01 e in the median, and by about 0.3 e at most, in perchlorates, where our DFT code's match a calculation with all the electrons."}, "notes": ["Sites are numbered by element in the order of the structure's list, and are given only where an element's atoms differ by 0.05 e or more.", "A Bader charge is not an oxidation state: in a salt it's usually smaller, and in an alloy it also counts how the atoms share the space.", "Our own script averages the atoms' charges, and gives any maximum of the density on a bond between two like atoms of a non-metal or metalloid to those atoms.", "Electrons between the atoms, as in an electride, count as an atom's unless the density has a maximum there."], "structure": {"cell": {"a": 5.005, "c": 24.343}, "sites": [["Nb", "3a", 0, 0, 0], ["Nb", "3a", 0, 0, 0.1252], ["Nb", "3a", 0, 0, 0.5004], ["V", "3a", 0, 0, 0.312], ["V", "3a", 0, 0, 0.8136], ["V", "9b", 0.1671, 0.8329, 0.3944], ["V", "9b", 0.1664, 0.8336, 0.8975], ["Ru", "3a", 0, 0, 0.625]], "relaxed_in": "r²SCAN", "starting_structure": "a calculated one from the Alexandria database"}, "values": {"mean_charges_e": {"Nb": 0.53, "V": -0.02, "Ru": -1.41}, "charges_of_unlike_sites_e": {"Nb1": 0.59, "Nb2": 0.49, "Nb3": 0.5, "V1": 0.06, "V2": -0.12, "V3": -0.07, "V4": 0.03}, "mean_basin_volumes_Å3": {"Nb": 16.5, "V": 13.1, "Ru": 21.5}}, "ground_state": {"method": "r²SCAN", "program": "our DFT code", "energy_above_hull_meV_per_atom": 91, "magnetic_order": "none"}, "run_times": {"this_property": ["Our DFT code, r²SCAN single point with Bader charges (12 atoms, 500 k-points): 2.0 min on 4 vCPUs (Intel Xeon)."]}}